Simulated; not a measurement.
{"formula": "CrWN2", "space_group": "Amm2", "property": "plasma frequency and Fermi velocity", "method": {"name": "r²SCAN", "program": "The DFT code and BoltzTraP2 26.3.1", "known_error": "In our tests on 28 metals, its plasma frequencies missed the measured ones by 13% in the median and were mostly too high, most of all in the magnets Fe and FeSn, at 1.7 and 2.6 times the measured."}, "notes": ["These are the figures of the magnetic order that is given, and can change much with that order.", "The remaining notes are on the crystal's structure and ground state.", "r²SCAN can give a metal moments that are too large, or that the real one lacks, and can choose the wrong order."], "caution": "Some of these results are doubtful; see the notes after them.", "structure": {"cell": {"a": 5.594, "b": 2.855, "c": 5.096}, "sites": [["Cr", "2a", 0, 0, 0], ["W", "2b", 0.5, 0, 0.1444], ["N", "4c", 0.2707, 0, 0.4738]], "relaxed_in": "r²SCAN", "starting_structure": "a calculated one from the Materials Project"}, "values": {"plasma_frequency_eV": null, "rms_fermi_velocity_1e5_m_per_s": null, "resistivity_times_mean_free_path_1e-16_ohm_m2": null}, "ground_state": {"method": "r²SCAN", "program": "dft", "energy_above_hull_meV_per_atom": 46, "magnetic_order": "antiferromagnetic"}, "notes_on_the_results": {"notes": ["BoltzTraP2 interpolated the bands from 7332 irreducible k-points. The sums over the Fermi surface are at 300 K, without spin–orbit coupling. The plasma frequency is Drude's, unscreened. All electrons are taken to have one mean free path λ, which isn't calculated. Correlations that make electrons heavier are left out. The figures below failed a check, so they are only a guide, and aren't given as values.", "The plasma frequency is 1.36 eV along b, 0.57 along a and 0.36 along c, with a root mean square of 0.88. The root-mean-square velocity is 4.04 × 10⁵ m/s.", "The resistivity times λ is 125 × 10⁻¹⁶ Ω m² along b, 513 along a and 1300 along c, with a harmonic mean of 279. A product of over 999 isn't given as a value, since it is only rough, and the k-mesh's noise can make it far too low.", "With under 0.02 states per eV and atom at the Fermi level the sums are unsure, since the k-meshes may miss or misjudge such small pockets of carriers.", "The remaining notes are on the crystal's structure and ground state.", "The crystal's relaxation began in space group R3m with 4 atoms in the primitive cell, and didn't keep that symmetry.", "The ground state's bands, in r²SCAN, touch or overlap only slightly, and that functional can close a real gap."]}, "run_times": {"this_property": ["r²SCAN single point with band energies, 14 runs (8 atoms, 1,092 k-points, spin-polarised): from 10 s (bands at 164 k-points) to 31 s (bands at 1,467 k-points) on 16 vCPUs, summing to 4.9 min.", "BoltzTraP2, band interpolation and Boltzmann transport, 4 runs (8 atoms, 4 bands): from 3 s (164 irreducible k-points) to 43 s (2,754 irreducible k-points) on 4 vCPUs (AMD EPYC), summing to 55 s.", "BoltzTraP2, band interpolation and Boltzmann transport (8 atoms, 4 bands, 7,332 irreducible k-points): 3.9 min on 32 vCPUs (AMD EPYC).", "Together these used 3.4 vCPU-hours."]}}